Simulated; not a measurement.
{"formula": "SrHfP2", "space_group": "R3m", "property": "optical response and colour of a metal", "method": {"name": "r²SCAN", "program": "dft", "known_error": "In our tests on 21 metals, its reflectance near 633 nm missed the measured one by 4 percentage points in the median, but by 19 to 28 in copper, TiN and AuAl₂, and in an earlier test by 38 in VN."}, "notes": ["The spectrum is that of independent particles, without local fields or spin–orbit coupling. The free electrons' damping isn't calculated, but taken as 0.1 eV. The transitions between bands are smeared by 0.1 eV, and their lifetimes, which would smooth peaks and dips, are left out.", "A reflectance is a flat surface's at normal incidence, and the colour is that of its mirror reflection in daylight. They and ε are means over polarisations. The film is free-standing and has that mean ε, and the sunlight is AM1.5G. The sphere is far smaller than the wavelength, and a value for a range is a mean over photon energy. The dip is the lowest clear local minimum from 390 to 750 nm, and its place is only rough."], "caution": "Some of these results are doubtful; see the notes after them.", "structure": {"cell": {"a": 3.881, "c": 21.158}, "sites": [["Sr", "3a", 0, 0, 0], ["Hf", "3a", 0, 0, 0.1709], ["P", "3a", 0, 0, 0.5719], ["P", "3a", 0, 0, 0.7678]], "relaxed_in": "r²SCAN", "starting_structure": "a calculated one from the Alexandria database"}, "values": {"unscreened_plasma_energy_of_free_electrons_eV": null, "polarisation_of_plasmon_and_onset": "none, as they are those of the mean ε", "lowest_plasmon_eV": null, "interband_onset_eV": null, "reflectance_percent": {"450 nm": 27, "550 nm": 38, "633 nm": 45, "650 nm": 46}, "permittivity_at_633_nm": {"ε1": 2.4, "ε2": 15}, "dip_in_reflectance": {"wavelength_nm": 450, "reflectance_percent": 27}, "interband_ε2": {"0.5 eV": 0.14, "0.75 eV": 3.2, "1 eV": 6.9, "1.25 eV": 14, "1.5 eV": 19, "2 eV": 14, "3 eV": 6.2, "5 eV": 9.2}, "colour_CIELAB": {"L*": 68, "a*": 5, "b*": 15, "C*": 16}, "sunlight_absorbed_by_an_opaque_piece_percent": 60, "daylight_through_a_10_nm_film_percent": 44, "width_of_hyperbolic_range_eV": 0.05, "absorption_of_a_small_sphere_in_water_um2_per_um3": {"400 to 700 nm": 16, "700 to 1350 nm": 3.8}, "mean_interband_ε2_from_800_to_2500_nm": 8.7}, "ground_state": {"method": "r²SCAN", "program": "dft", "energy_above_hull_meV_per_atom": 79, "magnetic_order": "none"}, "notes_on_the_results": {"notes": ["In this method it is a semimetal, whose few free carriers depend on how the Fermi level is smeared. Their plasma energy comes out about 1.5 eV (1.7 across c and 1.0 along c), which is too rough to count as a value, and the plasmon gets none either.", "Up to 8 eV, the mean ε₂ of the transitions between bands has local peaks of 19 at 1.6 eV and 10 at 4.7 eV. It is already over 1 at 0.3 eV, the lowest energy that is looked at, so no onset is given. But it falls under 1 higher up. Counting only energies below 5 eV, it stays there longest from 0.32 eV, and that stretch ends at 0.61 eV.", "At 633 nm, by axis, ε is 0.14 + 18i across c and 7.0 + 8.1i along c. Depending on the polarisation, it reflects 52% across c and 33% along c, a contrast of 19 points.", "Between 0.5 and 5 eV, a small sphere of it in water absorbs with its most prominent peak at 2.36 eV, where its cross-section for each volume is 21 μm² per μm³ and ε is 0.65 + 7.5i for the polarisation that absorbs most. By 5 eV that cross-section has risen further, to 47. The sphere's plasmon needs ε₁ near −3.5 and a small ε₂.", "From 0.3 eV, the lowest energy that is looked at, to 0.35 eV the crystal is hyperbolic: ε₁ is negative for one polarisation and positive for another, and in both larger in size than ε₂. The loss matters least at 0.30 eV, where ε is −16 + 11i across c and 7.6 + 3.2i along c. Its upper end is set by the negative ε₁, and just beyond it ε is −5.7 + 6.0i across c.", "The remaining notes are on the crystal's structure and ground state.", "The crystal lies 79 meV per atom above another structure of this formula, one from Alexandria in space group R-3m."]}, "run_times": {"this_property": ["r²SCAN single point with independent-particle optics (4 atoms, 722 k-points, 361-point k-mesh for the optics, 61 bands, k·p interpolation between the k-points): 38 s on 4 vCPUs (Intel Xeon)."]}}